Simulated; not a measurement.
{"fragment": "SiBr3", "formula": "SiBr3", "face": "Mo₅Si₃(110)", "about": "Part of a network of reactions for the thermal atomic layer deposition of Mo5Si3 on itself. The slab was cut from the crystal at rev-vdW-DF2's lattice (a = 9.661, c = 4.905 Å), and is 6.8 Å thick, with its lowest 39% of atoms held and Si outermost. In rev-vdW-DF2 it had the lowest surface energy of 18 endings of 3 low-index faces that aren't polar, each in its smallest cell, at chemical potentials midway between those of the film's equilibria with its two neighbouring solids. In rev-vdW-DF2's tests of this slab with Cl, CO and an adatom, a finer k-mesh than the energies' moved an energy of adsorption by up to 0.01 eV (0.7%), a wider cell (where the site was the same) by 0.010 eV (0.5%), and more held layers by 0.11 eV (5.8%), where the percentages are of those energies' mean size.", "method": "Plane-wave PAW DFT. rev-vdW-DF2 made the structures and vibrations, from starts that learned potentials proposed, and r²SCAN+rVV10, optB88-vdW and RPBE are single points on those structures. optB88-vdW is close kin to rev-vdW-DF2, so their agreement shows little, and RPBE has no dispersion, so it binds large fragments too weakly. A star marks what is adsorbed. Each fragment is alone in its cell on a clean face, where a film that grows is crowded and rough. Energies are electronic, with no zero-point energy unless they say so. The slab is Mo30Si24, with its lowest 21 atoms held, in a cell of 1.01 nm² by 22.5 Å, with a dipole correction. Its k-mesh is 2×2 shifted for structures and 3×3 for energies, which are extrapolated from a Gaussian smearing of 0.2 eV. Each energy had a search for lower electronic states. rev-vdW-DF2's also tested for a magnet, and the other methods have spin only where it found one. Free molecules and solids were relaxed in rev-vdW-DF2 too, in cells and meshes of their own, and each method has one cutoff for them and the slab. Atoms count as bonded within 1.22 times the sum of their covalent radii plus 0.1 Å, and hollows of different stacking aren't told apart. Wavenumbers are with the slab held still, so by the reduced mass the stretch of a bond to one of its atoms is too low, by up to about half where that atom is much the lighter.", "search": "The learned potential PET-MAD relaxed 112 starts, which were made by docking it at random sites. It then tried 64 changes to the lowest. Another learned potential relaxed 144 more starts. DFT relaxed 5 of the proposed structures.", "known_errors": ["Against 9 binding energies of H, O and small molecules on Ru, Rh and Ir, derived from measurements, the mean absolute error was 0.33 eV (29% of the mean size) in rev-vdW-DF2, 0.49 (43%) in r²SCAN+rVV10, 0.33 (29%) in optB88-vdW and 0.29 (25%) in RPBE. In rev-vdW-DF2, all of them were too strong. RPBE's error is mostly that of NH₃ and two alkanes, which it binds too weakly or not at all. In rev-vdW-DF2, 7 differences between them of over 0.2 eV (0.61 on average) were 25% off, and 100% had the right sign. So rev-vdW-DF2 missed our pass mark (0.2 eV and 25%, with differences under 50% off and 85% right in sign). Trends between faces are barely tested. No measured case had a halogen, a precursor or a large ligand, or was on Mo or a compound.", "A random 75 early fragments were searched again, about three times as hard and from another seed. In rev-vdW-DF2 that found a state over 0.1 eV lower (3% of a mean formation energy) in 6 of them, by at most 0.8 eV. The larger ones among them had had about 50 to 65 starts on PET-MAD, where later ones have 112."], "first_starts_that_became_something_else_on_PET-MAD": {"SiBr* + 2 Br*": 10, "SiBr2* + Br*": 9}, "formation_energy_eV": {"reaction": "3 HBr(g) + SiH4(g) → SiBr3* + 3.5 H2(g)", "rev-vdW-DF2": -3.68, "r²SCAN+rVV10": -3.56, "optB88-vdW": -3.72, "RPBE": -1.85, "range": "1.87 eV, 58% of their mean size (0.16 eV without RPBE)", "signs": "agree"}, "in_rev-vdW-DF2": {"bonded": "Br to 2 Mo (×2); Si to 1 Si", "bonds_to_the_slab_Å": {"Br1–Mo(s)": [2.64, 2.65], "Si2–Si(s)": [2.51], "Br4–Mo(s)": [2.64, 2.65]}, "own_bonds_Å": {"Br1–Si2": 2.73, "Si2–Br3": 2.36, "Si2–Br4": 2.73}, "bader_charge_e": -0.72, "bader_charges_e": {"Br1": -0.45, "Si2": 0.76, "Br3": -0.58, "Br4": -0.45}, "work_function_eV": {"clean": 4.92, "with_it": 4.89}, "d_band_centre_of_the_bonded_atoms_when_clean_eV": -0.32, "largest_move_of_a_slab_atom_Å": 0.16, "wavenumbers_cm-1": "46 54 74 87 109 116 116 139 161 170 227 283", "poses_and_their_eV_above_it_on_the_structures_mesh": [["Br to 2 Mo (×2); Si to 1 Si", 0.0], ["Si to 1 Mo; Br to 1 Mo", 0.12], ["Si to 1 Mo and 1 Si; Br to 2 Mo", 0.53]], "structure_Å": "Br1 0.00 0.00 1.34; Si2 2.18 -1.62 1.60; Br3 0.74 -3.17 2.65; Br4 3.95 -3.67 1.34; Mo(s) 1.05 0.84 -0.94; Mo(s) -0.79 -1.14 -0.92; Si(s) 1.95 -1.87 -0.89; Mo(s) 4.72 -2.57 -0.94; Mo(s) 2.87 -4.54 -0.92"}, "run_times": ["a search for a fragment's poses with the learned potential PET-MAD (58 atoms): 336 s on 16 vCPUs (Intel Xeon).", "relaxations with a learned potential, and not DFT (58 atoms): 11 s on one shared H100.", "rev-vdW-DF2 relaxation of a slab, 6 runs (54 to 58 atoms): 20 to 67 s each on 16 vCPUs (AMD EPYC, Intel Xeon).", "rev-vdW-DF2 single point on a slab, with a search for lower electronic states, 3 runs (54 to 58 atoms): 14 to 419 s each on 16 vCPUs (AMD EPYC, Intel Xeon).", "r²SCAN+rVV10 single point on a slab, with a search for lower electronic states, 2 runs (54 to 58 atoms): 105 to 160 s each on 16 vCPUs (AMD EPYC, Intel Xeon).", "optB88-vdW single point on a slab, with a search for lower electronic states, 2 runs (54 to 58 atoms): 19 to 48 s each on 16 vCPUs (AMD EPYC, Intel Xeon).", "RPBE single point on a slab, with a search for lower electronic states, 2 runs (54 to 58 atoms): 16 to 83 s each on 16 vCPUs (AMD EPYC, Intel Xeon).", "rev-vdW-DF2 force constants of an adsorbate by finite differences in the DFT code (58 atoms): 224 s on 16 vCPUs (Intel Xeon)."]}